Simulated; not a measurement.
{"material": "amorphous SiO₂/largely crystalline HfO₂ with an oxide layer of 75% Pr and 25% Sr", "family": "dipole layers between amorphous silica and largely crystalline hafnia", "design": {"dopant": "Sr", "codopant": "Pr", "share": 75}, "added_cations_1e14_per_cm2": {"Pr": 5.44, "Sr": 1.81}, "method": "Learned potentials made this structure. NEP89 quenched the two films, and PET-MAD relaxed them, and then, with every mass set to 25 u, melted the middle of the stack at 5000 K, held it at 3200 K for 4.5 ps, cooled it to 1400 K in 9 ps and then to 100 K, and relaxed it. r²SCAN in our DFT code at 500 eV (PAW, Γ point, dipole correction) then relaxed it for up to 12 steps, towards 0.12 eV/Å. Atoms tagged 0 stayed where the potentials put them, and those tagged 2 moved as one body. The undoped stacks' and crystalline oxides' values were calculated beforehand in our DFT code, with the same PAW files. A threshold shift is the vacuum step of a blank, which is the same stack with a layer of HfO₂, less this stack's. The learned potential is poor for open 4f shells, so it melted La in place of Pr, and only the DFT relaxation tells the two apart. There Pr is trivalent, with its 4f electrons held in the core, so their levels are left out of the gap.", "check_against_measurements": "This method missed its check: for six elements, differences between mean shifts were 0.32 V off, where 0.25 was allowed and predicting no change gives 0.44. That supports a large change's direction, and not its size. The other quantities are unchecked. No measured shift was compared for Pr. Measured with Sr alone, in other stacks: the most negative of five caps of unknown dose (Kirsch et al., Applied Physics Letters, 2008), whose shifts were 0.25 to 0.6 V in size (Sivasubramani et al., VLSI Symposium 2007).", "limits": "There is no silicon channel, gate metal or fixed charge, and the layer was put at the interface by hand. The potentials have no explicit long-range electrostatics. PET-MAD's energies favour large dipoles more than r²SCAN's do, so it probably exaggerates differences between layers. The slab's free faces can set its gap. The melt's height is fixed by an assumed volume for each oxide, which the added thickness mostly repeats.", "note": "This is one small glass. Its step scatters from glass to glass by 0.6 to 1.2 V, depending on the layer, so only the mean of many is a prediction. A state's shares are as our DFT code divides it among the atoms, and another division would give other shares.", "caution": "Some of these results are doubtful; see the notes after them.", "zero_of_the_shifts": "The blank only adds HfO₂ to HfO₂, which should shift nothing, yet its vacuum step lies 0.26 ± 0.05 V from that of the stack with no layer, for an unknown cause. So the zero of these shifts is unsure by about that much, and those from the blank were mostly more negative than the measured ones.", "threshold_shift_of_all_cells_V": {"mean": -0.801, "standard_error": 0.067, "cells": 128, "mean_from_the_stack_with_no_layer": -0.536}, "r2SCAN": {"vacuum_step_hafnia_less_silica_eV": 0.9, "slab_gap_eV": 2.878, "highest_filled_state_shares": {"O": 0.94, "Si": 0.0, "Hf": 0.03, "Sr": 0.01, "Pr": 0.02}, "lowest_empty_state_shares": {"O": 0.57, "Si": 0.11, "Hf": 0.0, "Sr": 0.0, "Pr": 0.32}, "threshold_shift_V": -2.796, "largest_force_left_eV_per_angstrom": 0.081, "dopants": {"Pr": {"effective_coordination_number": 5.24, "oxygen_bond_angstrom": 2.37, "share_of_its_oxygens_on_Si": 0.6, "share_of_its_oxygens_on_Hf": 0.48}, "Sr": {"effective_coordination_number": 5.41, "oxygen_bond_angstrom": 2.571, "share_of_its_oxygens_on_Si": 0.4, "share_of_its_oxygens_on_Hf": 0.7}}, "Si_O_Si_bridges": 40, "oxygens_on_one_Si": 16, "O_O_bonds": 0}, "structure_from_the_learned_potentials": {"cell_angstrom": [10.5, 10.5, 29.0], "elements": "O O O O Si Si O Si Si Si Si O O Si O O O O Si O O O Si O O O Si Si O Si Si Si Si O O O O Si O O O Si O Si O O O O Si O O O O O O Si Si O Si O O O O O Si O O O O Si O O Hf O O O O O O O O O O O O O O Hf O Hf O Hf O O Hf O O O O O Hf Hf O Hf O O O O O Hf O Hf Hf Hf O Hf O Hf O Hf O O O O O O Hf Hf Hf O Hf O O O Hf Hf Hf O O O O Hf Hf O O O Sr Pr O O Pr Pr O O Pr O O O O Pr Sr Pr O", "tags": "1110011010111111010010010010010001010111011110111000001101001110101001011121111211222112221122121211212122222221122212121212111222121121211211121111111111111111111", "positions_angstrom": [[6.62, 5.873, 10.542], [0.041, 8.163, 12.017], [1.783, 3.998, 10.698], [1.158, 9.436, 7.084], [10.282, 9.322, 7.89], [2.618, 5.99, 14.926], [5.236, 0.447, 15.48], [3.871, 9.848, 6.398], [7.989, 5.033, 13.304], [7.702, 5.45, 6.35], [3.433, 0.417, 9.295], [6.493, 4.386, 13.289], [0.786, 6.577, 10.128], [0.511, 9.357, 13.023], [5.512, 8.74, 14.181], [3.873, 5.695, 15.938], [6.388, 6.367, 6.15], [10.485, 2.282, 11.105], [8.786, 3.986, 8.743], [4.925, 8.612, 6.228], [10.262, 4.514, 9.034], [4.45, 1.598, 8.72], [5.206, 7.167, 6.911], [9.128, 4.45, 12.238], [5.641, 7.363, 8.476], [8.546, 9.056, 5.31], [1.571, 8.73, 15.64], [4.771, 2.083, 7.206], [7.656, 3.997, 5.615], [1.142, 5.064, 9.645], [1.164, 9.407, 5.472], [3.706, 4.853, 7.806], [9.131, 0.048, 5.713], [4.855, 4.879, 8.952], [3.899, 6.18, 6.871], [8.226, 3.295, 10.096], [9.299, 10.493, 7.343], [7.406, 7.07, 11.33], [7.454, 0.018, 13.856], [6.333, 8.282, 11.324], [9.624, 7.906, 7.43], [9.079, 3.024, 11.478], [8.577, 5.015, 14.79], [8.372, 0.47, 12.611], [4.245, 10.126, 10.448], [0.422, 7.996, 5.064], [2.098, 1.26, 9.764], [4.085, 6.76, 10.679], [5.256, 6.26, 9.737], [3.931, 3.467, 6.975], [6.352, 2.299, 7.074], [4.395, 0.877, 6.163], [0.125, 0.099, 5.007], [2.744, 9.601, 5.213], [9.913, 0.035, 12.883], [1.617, 2.348, 10.976], [9.46, 7.758, 5.794], [7.866, 6.626, 12.811], [7.792, 2.586, 6.421], [8.871, 6.288, 5.574], [1.228, 5.546, 15.584], [7.862, 0.017, 11.149], [8.678, 7.457, 10.365], [8.246, 1.367, 5.431], [6.368, 9.953, 14.927], [8.867, 2.793, 7.632], [2.577, 2.15, 12.218], [2.251, 5.004, 8.505], [7.91, 5.144, 7.955], [10.269, 7.804, 10.48], [3.472, 9.816, 7.986], [10.497, 9.112, 9.486], [1.943, 2.52, 18.617], [0.523, 9.25, 19.763], [1.497, 9.504, 23.991], [3.255, 6.061, 20.273], [7.116, 9.252, 16.225], [0.658, 4.05, 18.205], [8.421, 6.022, 20.363], [6.74, 6.006, 23.993], [3.172, 9.599, 20.236], [3.217, 2.416, 20.322], [1.812, 7.754, 22.174], [9.555, 9.509, 23.941], [9.551, 6.013, 23.948], [0.422, 6.122, 19.73], [8.626, 0.69, 18.378], [5.592, 0.756, 23.562], [4.342, 4.264, 21.981], [8.184, 6.01, 22.471], [6.066, 7.84, 18.41], [4.602, 7.764, 19.9], [4.342, 0.756, 21.976], [7.067, 4.258, 22.178], [7.19, 5.966, 18.591], [7.066, 0.758, 22.177], [5.732, 5.991, 20.019], [4.298, 6.016, 23.939], [8.508, 2.509, 20.271], [3.368, 4.028, 18.33], [5.596, 4.258, 23.565], [4.692, 0.806, 19.851], [7.066, 7.758, 22.18], [7.318, 2.448, 18.539], [1.815, 0.756, 22.174], [9.594, 0.758, 21.987], [9.554, 2.508, 23.942], [6.741, 9.508, 23.993], [1.812, 4.26, 22.168], [2.93, 9.506, 22.458], [4.299, 9.509, 23.931], [9.934, 0.728, 19.863], [2.062, 9.629, 18.479], [0.349, 0.756, 23.568], [9.593, 4.26, 21.988], [5.591, 7.757, 23.566], [2.055, 9.622, 12.786], [0.35, 4.257, 23.569], [6.808, 6.202, 16.553], [0.347, 7.755, 23.572], [0.874, 0.754, 18.379], [1.496, 6.003, 23.992], [8.46, 9.483, 20.315], [1.496, 2.51, 23.985], [5.774, 2.51, 20.087], [1.005, 8.263, 17.086], [3.454, 1.341, 16.003], [2.932, 6.008, 22.46], [8.182, 9.508, 22.47], [4.299, 2.509, 23.93], [9.897, 4.27, 19.85], [6.74, 2.508, 23.989], [8.615, 7.702, 18.245], [5.755, 9.554, 20.116], [8.184, 2.508, 22.468], [9.732, 7.696, 19.917], [2.931, 2.509, 22.456], [3.445, 8.013, 18.186], [0.501, 2.502, 20.146], [9.594, 7.755, 21.988], [1.885, 2.394, 16.497], [4.632, 4.225, 19.854], [7.236, 9.583, 18.596], [4.341, 7.756, 21.978], [2.66, 7.705, 14.955], [4.172, 2.837, 14.808], [10.063, 3.515, 16.093], [6.462, 9.806, 9.71], [8.588, 4.394, 18.342], [8.323, 2.093, 12.558], [6.16, 4.054, 15.762], [4.1, 3.769, 12.768], [7.643, 2.638, 16.562], [3.062, 5.717, 13.395], [5.027, 7.713, 16.315], [3.46, 0.859, 18.105], [2.41, 10.065, 15.979], [6.109, 0.756, 18.303], [6.053, 4.193, 18.249], [3.921, 8.317, 12.414], [8.879, 7.37, 15.772], [2.052, 5.921, 18.026], [0.304, 8.826, 14.598]]}, "structure_after_r2SCAN": {"cell_angstrom": [10.5, 10.5, 29.0], "elements": "O O O O Si Si O Si Si Si Si O O Si O O O O Si O O O Si O O O Si Si O Si Si Si Si O O O O Si O O O Si O Si O O O O Si O O O O O O Si Si O Si O O O O O Si O O O O Si O O Hf O O O O O O O O O O O O O O Hf O Hf O Hf O O Hf O O O O O Hf Hf O Hf O O O O O Hf O Hf Hf Hf O Hf O Hf O Hf O O O O O O Hf Hf Hf O Hf O O O Hf Hf Hf O O O O Hf Hf O O O Sr Pr O O Pr Pr O O Pr O O O O Pr Sr Pr O", "tags": "1110011010111111010010010010010001010111011110111000001101001110101001011121111211222112221122121211212122222221122212121212111222121121211211121111111111111111111", "positions_angstrom": [[6.658, 5.865, 10.493], [-0.025, 8.146, 11.996], [1.781, 4.014, 10.691], [1.158, 9.436, 7.084], [10.282, 9.322, 7.89], [2.745, 6.082, 14.836], [5.303, 0.486, 15.226], [3.871, 9.848, 6.398], [8.056, 5.063, 13.216], [7.702, 5.45, 6.35], [3.44, 0.414, 9.306], [6.561, 4.424, 13.166], [0.785, 6.587, 10.098], [0.568, 9.366, 12.908], [5.58, 8.704, 14.071], [3.985, 5.784, 15.849], [6.388, 6.367, 6.15], [10.516, 2.29, 11.054], [8.786, 3.986, 8.743], [4.925, 8.612, 6.228], [10.262, 4.519, 9.012], [4.45, 1.598, 8.72], [5.206, 7.167, 6.911], [9.192, 4.462, 12.162], [5.641, 7.363, 8.476], [8.546, 9.056, 5.31], [1.692, 8.809, 15.525], [4.771, 2.083, 7.206], [7.656, 3.997, 5.615], [1.137, 5.07, 9.643], [1.164, 9.407, 5.472], [3.706, 4.853, 7.806], [9.131, 0.048, 5.713], [4.889, 4.87, 8.912], [3.899, 6.18, 6.871], [8.219, 3.295, 10.08], [9.299, 10.493, 7.343], [7.434, 7.077, 11.267], [7.533, -0.077, 13.666], [6.341, 8.263, 11.285], [9.624, 7.906, 7.43], [9.113, 3.021, 11.438], [8.636, 5.039, 14.697], [8.453, 0.452, 12.468], [4.275, 10.124, 10.432], [0.422, 7.996, 5.064], [2.109, 1.261, 9.748], [4.093, 6.712, 10.644], [5.277, 6.238, 9.725], [3.931, 3.467, 6.975], [6.352, 2.299, 7.074], [4.395, 0.877, 6.163], [0.125, 0.099, 5.007], [2.744, 9.601, 5.213], [10.008, 0.077, 12.757], [1.652, 2.363, 10.964], [9.46, 7.758, 5.794], [7.94, 6.651, 12.729], [7.792, 2.586, 6.421], [8.871, 6.288, 5.574], [1.345, 5.656, 15.469], [7.973, 0.025, 10.991], [8.677, 7.464, 10.267], [8.246, 1.367, 5.431], [6.431, 9.952, 14.762], [8.867, 2.793, 7.632], [2.639, 2.176, 12.182], [2.251, 5.004, 8.505], [7.91, 5.144, 7.955], [10.263, 7.806, 10.451], [3.472, 9.816, 7.986], [10.525, 9.117, 9.472], [2.069, 2.612, 18.487], [0.661, 9.324, 19.628], [1.642, 9.588, 23.847], [3.393, 6.143, 20.106], [7.18, 9.304, 16.076], [0.788, 4.127, 18.062], [8.56, 6.11, 20.213], [6.885, 6.09, 23.85], [3.315, 9.685, 20.09], [3.36, 2.493, 20.174], [1.957, 7.838, 22.03], [9.7, 9.593, 23.797], [9.696, 6.097, 23.804], [0.551, 6.216, 19.568], [8.76, 0.761, 18.245], [5.737, 0.84, 23.418], [4.487, 4.347, 21.837], [8.329, 6.093, 22.328], [6.205, 7.914, 18.306], [4.736, 7.836, 19.767], [4.487, 0.84, 21.832], [7.213, 4.342, 22.034], [7.325, 6.039, 18.471], [7.212, 0.841, 22.034], [5.872, 6.058, 19.893], [4.443, 6.1, 23.795], [8.656, 2.594, 20.118], [3.498, 4.102, 18.186], [5.741, 4.342, 23.421], [4.83, 0.886, 19.722], [7.211, 7.842, 22.036], [7.449, 2.513, 18.405], [1.96, 0.84, 22.03], [9.739, 0.842, 21.844], [9.699, 2.591, 23.798], [6.886, 9.592, 23.85], [1.958, 4.344, 22.024], [3.075, 9.589, 22.314], [4.444, 9.593, 23.787], [10.068, 0.82, 19.73], [2.186, 9.703, 18.367], [0.494, 0.84, 23.425], [9.738, 4.344, 21.845], [5.737, 7.841, 23.422], [2.09, 9.578, 12.551], [0.495, 4.34, 23.425], [6.924, 6.289, 16.427], [0.492, 7.839, 23.428], [1.017, 0.835, 18.262], [1.641, 6.086, 23.848], [8.602, 9.564, 20.175], [1.642, 2.594, 23.841], [5.917, 2.586, 19.95], [1.151, 8.32, 16.966], [3.575, 1.414, 15.912], [3.078, 6.091, 22.316], [8.327, 9.592, 22.326], [4.444, 2.592, 23.786], [10.031, 4.359, 19.706], [6.886, 2.591, 23.845], [8.743, 7.793, 18.098], [5.898, 9.638, 19.994], [8.329, 2.591, 22.324], [9.861, 7.782, 19.78], [3.076, 2.593, 22.312], [3.578, 8.089, 18.045], [0.644, 2.596, 20.015], [9.74, 7.838, 21.844], [1.992, 2.451, 16.34], [4.765, 4.297, 19.713], [7.366, 9.661, 18.487], [4.486, 7.84, 21.834], [2.796, 7.8, 14.823], [4.338, 2.972, 14.781], [10.18, 3.558, 15.991], [6.437, 9.768, 9.674], [8.722, 4.479, 18.191], [8.35, 2.076, 12.489], [6.312, 4.153, 15.674], [4.194, 3.803, 12.752], [7.779, 2.678, 16.435], [3.202, 5.814, 13.302], [5.152, 7.772, 16.24], [3.597, 0.937, 17.959], [2.506, 10.161, 15.813], [6.231, 0.826, 18.158], [6.184, 4.265, 18.11], [3.953, 8.241, 12.418], [8.971, 7.448, 15.664], [2.194, 5.999, 17.921], [0.415, 8.886, 14.494]]}, "notes_on_the_results": {"known_limit": "Where our DFT code holds a lanthanide's 4f shell in the core, it uses pslibrary's PAW files with an added f projector. That projector was set by agreement with VASP, so a repeat in VASP isn't wholly independent. "}, "run_times": ["melt and quench of 2 cells with the learned potential PET-MAD, 64 runs (163 atoms): 2,326 to 5,967 s each on 4 vCPUs (AMD EPYC, Intel Xeon).", "r²SCAN relaxation in our DFT code, 128 runs (163 atoms): 181 to 1,067 s each on 16 vCPUs (AMD EPYC, Intel Xeon).", "HSE06 single point in our DFT code, 4 runs (163 atoms): 485 to 1,467 s each on 16 vCPUs (AMD EPYC, Intel Xeon)."]}